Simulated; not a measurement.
{"material": "amorphous C₈₁H₁₉ at 2.482 g/cm³", "nominal_atomic_percent": {"C": 81.0, "H": 19.0}, "how_its_cells_were_made": "Learned potentials (NEPs) cooled 6 melts of about 116 atoms (starting temperature 4000 K) at 35 to 140 K/ps, at the stated density. Of several coolings of each, the amorphous one of lowest energy was annealed by the learned potential PET-MAD. The amorphous ones were 6 from NEP89. VASP, in r²SCAN+rVV10 without spin, then relaxed each glass's atoms at 0 K. Springs hindered gas molecules from forming while it was hot. The density is an input. So fast a quench leaves far more dangling bonds than a real film has, and the composition may really crystallise or unmix.", "cell": "Number 5 of 6. One cell's values scatter about the glass's.", "atoms_in_the_cell": {"C": 94, "H": 22}, "structure": {"method": "A learned potential's quench, last relaxed in r²SCAN+rVV10 by our DFT code.", "cubic_cell_side_angstrom": 9.166, "positions_angstrom": {"C": [[1.13, 8.9, 0.83], [8.78, 3.02, 6.5], [2.5, 6.69, 5.85], [6.92, 6.32, 1.74], [5.08, 7.21, 3.39], [5.68, 3.6, 3.63], [2.21, 4.73, 2.25], [9.11, 0.5, 6.09], [6.39, 0.15, 5.08], [2.4, 1.74, 0.06], [3.12, 1.21, 6.4], [5.81, 3.18, 2.31], [0.34, 1.96, 1.53], [9.09, 2.89, 2.67], [2.6, 8.15, 5.78], [6.49, 8.18, 0.13], [8.09, 4.43, 0.94], [0.77, 0.61, 5.01], [8.85, 1.65, 6.94], [6.17, 8.95, 6.45], [2.17, 0.28, 9.1], [4.83, 2.91, 5.72], [0.52, 7.51, 7.34], [1.19, 7.35, 3.8], [4.35, 4.89, 0.97], [8.75, 1.36, 8.33], [8.7, 8.38, 6.71], [2.03, 7.45, 7.1], [6.17, 7.52, 1.33], [8.12, 5.0, 3.42], [6.03, 1.59, 0.59], [1.99, 3.92, 0.96], [3.18, 4.67, 0.07], [7.76, 6.19, 8.39], [8.92, 3.53, 5.17], [5.63, 2.58, 4.59], [3.01, 7.24, 8.42], [8.16, 4.62, 4.81], [2.88, 8.45, 2.54], [7.33, 8.3, 7.07], [8.77, 3.68, 8.98], [7.68, 6.41, 3.09], [1.8, 4.13, 3.6], [8.63, 8.73, 2.49], [6.4, 1.93, 1.98], [0.1, 6.51, 8.2], [5.32, 4.92, 4.13], [3.69, 4.1, 7.97], [7.08, 7.52, 8.26], [0.7, 3.05, 4.0], [7.48, 9.1, 3.1], [6.25, 1.38, 4.35], [2.18, 7.27, 2.66], [5.45, 2.86, 6.89], [2.42, 6.08, 0.12], [7.36, 5.28, 5.78], [3.89, 5.15, 4.51], [3.11, 3.93, 4.25], [4.42, 5.85, 3.34], [3.65, 5.38, 2.17], [9.0, 7.32, 2.87], [1.06, 5.67, 8.83], [5.88, 0.36, 9.15], [3.1, 4.41, 6.64], [3.46, 8.57, 0.0], [1.7, 8.68, 4.56], [7.56, 5.62, 0.61], [3.61, 9.13, 6.23], [8.41, 4.07, 2.37], [2.42, 6.16, 1.76], [6.55, 6.99, 4.06], [5.07, 6.15, 6.26], [5.32, 2.82, 0.15], [6.14, 5.89, 5.15], [8.35, 3.95, 7.53], [3.66, 5.69, 5.88], [3.32, 3.32, 5.59], [0.31, 0.41, 1.67], [6.81, 1.17, 3.05], [5.09, 7.85, 2.05], [0.88, 4.41, 0.09], [7.69, 5.13, 7.18], [4.63, 0.15, 8.38], [1.86, 2.42, 1.25], [6.95, 8.39, 4.25], [4.88, 8.96, 6.98], [2.42, 2.13, 5.59], [4.79, 3.27, 8.07], [2.7, 0.1, 3.61], [1.32, 6.34, 4.95], [3.93, 8.67, 1.53], [5.18, 3.7, 1.17], [1.39, 1.92, 4.74], [8.88, 2.26, 0.17]], "H": [[5.4, 5.56, 7.12], [3.39, 0.88, 3.85], [1.8, 0.14, 8.08], [5.08, 7.17, 6.58], [4.57, 7.86, 4.11], [4.24, 1.14, 8.28], [0.4, 6.34, 5.52], [4.18, 0.56, 1.62], [6.46, 2.5, 6.96], [3.93, 6.82, 8.02], [2.42, 2.14, 2.15], [0.19, 6.79, 1.99], [4.94, 5.7, 0.51], [0.96, 7.85, 0.73], [1.38, 5.31, 4.52], [2.04, 2.25, 8.34], [8.74, 0.33, 8.61], [3.66, 3.3, 3.53], [3.46, 1.96, 0.14], [6.16, 5.61, 2.05], [3.68, 1.78, 7.09], [2.02, 4.55, 6.77]]}}, "density": {"method": "It's an input.", "g_per_cm3": 2.48}, "pressure": {"method": "The static pressure at that density, in r²SCAN+rVV10 by our DFT code.", "known_error": "It was within 1.5 GPa of VASP's in 19 films. It depends on the quench, and isn't a prediction of a deposited film's stress.", "gpa": 6.2}, "thermal_conductivity": {"method": "Calculated by the harmonic theory of Allen and Feldman, in r²SCAN+rVV10 without spin, by our plane-wave PAW DFT code. That relaxed the cell's atoms again at its volume, to 0.003 eV/Å, and found its force constants by perturbation theory, at 500 eV and the k-point (¼, ¼, ¼). They were interpolated to 4×4×4 wavevectors. The long-ranged forces of the Born charges are left out in this cell, where the filled and empty levels at that k-point, which may be a defect's, lie within 0.5 eV, and the levels there are smeared by 0.05 eV. A mode's diffusivity sums its couplings to the others by the heat flux, and we gave that sum's delta function a Gaussian's standard deviation of 2.7 meV, which is four spacings of the lower half of the modes. The modes have Bose–Einstein statistics, and the structure is frozen at every temperature. Anharmonicity, the long free paths of sound waves, any electrons' heat and a film's interfaces are left out.", "known_error": "It failed its check, and can read far too low. For 17 films of silicon nitride, silicon and carbon at room temperature, it gave a median 0.7 of the measured value, and 0.4 to 1.0 for eight in ten. It told them apart no better than one constant does. Hydrogenated silicon came out at a third of the measured value, and a bulk diamond-like carbon at under a tenth. Three carbon films read 0.8 to 1.5 at room temperature, and 0.4 to 0.9 at 100 K.", "cautions": ["Some of these results are doubtful; see the notes after them."], "at_300_k_w_per_m_k": 1.82, "along_x_y_and_z_at_300_k_w_per_m_k": [1.38, 1.85, 2.22], "by_temperature_w_per_m_k": {"100 K": 0.456, "150 K": 0.841, "200 K": 1.21, "250 K": 1.54, "300 K": 1.82, "400 K": 2.23, "500 K": 2.51, "600 K": 2.7}, "notes_on_the_results": {"cautions": ["In this cell, halving or doubling the Gaussian changes the value at 300 K by 11%.", "In this cell, halving or doubling the Gaussian changes the value at 100 K by 32%."]}}, "run_times": ["r²SCAN+rVV10 relaxation, perturbation theory and Allen–Feldman sums in our DFT code (116 atoms): 334 s on 16 vCPUs (AMD EPYC)."]}